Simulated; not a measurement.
{"formula": "Cu6ZrWS8", "space_group": "F-43m", "property": "relaxed structure and formation energy", "method": {"name": "r²SCAN", "program": "dft", "known_error": "On compounds other than oxides and halides in our tests, it missed measured formation enthalpies by 0.06 eV per atom and volumes by 1.6% on average. Its competing phases and elements may have used one too. Put on one zero, their energies agreed within 0.13 meV per atom in nine of ten, but about one magnetic run in fifty ended in another state."}, "notes": ["A learned potential took the relaxation's first steps, and DFT finished it. No distortion of lower symmetry was looked for, except any that an order of spins or orbitals brings, so the crystal may be unstable against one.", "The values with spin–orbit coupling rest on a further run, with no atom moved. All the others leave it out.", "The hull is built from a list of measured and predicted phases of these elements, in the same method. Most of those were relaxed by a learned potential and then loosely by DFT, which in a few left the potential's cell as it was.", "In our tests the cohesive energies of 22 transition metals missed by 0.4 eV per atom on average, and a compound carries its elements' errors in proportion.", "A label such as S1 counts that element's sites, in the structure's order.", "Our list of phases has no other structure of this formula, so none was compared.", "r²SCAN puts Cu's and Ag's filled d levels too high, so such a compound's gap is typically 0.6 to 1.1 eV too narrow, and can close."], "caution": "Some of these results are doubtful; see the notes after them.", "values": {"formation_energy_eV_per_atom": -0.645, "energy_above_hull_meV_per_atom": 32, "cohesive_energy_eV_per_atom": 4.44, "band_gap_eV": 1.45, "density_g_per_cm3": 4.56, "volume_Å3_per_atom": 20.77, "magnetic_order": "none", "formation_energy_with_spin_orbit_eV_per_atom": -0.641, "band_gap_with_spin_orbit_eV": 1.39, "dimensions_of_bonding": 3, "is_polar": false, "nearest_neighbours_Å": {"W–S": 2.26, "Cu–S": 2.32, "Zr–S": 2.4}, "neighbours": {"Cu": "4 S (2 at 2.32 and 2 at 2.41 Å), 1 W at 2.71 Å and 1 Zr at 2.79 Å [CuS₄ tetrahedron]", "Zr": "4 S at 2.40 Å and 6 Cu at 2.79 Å [ZrS₄ tetrahedron]", "W": "4 S at 2.26 Å and 6 Cu at 2.71 Å [WS₄ tetrahedron]", "S1": "1 Zr at 2.40 Å and 3 Cu at 2.41 Å", "S2": "1 W at 2.26 Å and 3 Cu at 2.32 Å"}, "shortest_distances_of_other_pairs_Å": {"Cu–Cu": 3.83}, "lowest_mixture_of_other_formulas": [{"formula": "Cu2ZrS3", "space_group": "C2/m", "share_of_atoms": 0.375, "formation_energy_eV_per_atom": -1.032, "structure_is_by_analogy": true}, {"formula": "Cu3S2", "space_group": "P-42_1m", "share_of_atoms": 0.312, "formation_energy_eV_per_atom": -0.267, "structure_is_by_analogy": true}, {"formula": "WS2", "space_group": "P6_3/mmc", "share_of_atoms": 0.188, "formation_energy_eV_per_atom": -0.907, "structure_is_from": "the Materials Project"}, {"formula": "CuS", "space_group": "R-3m", "share_of_atoms": 0.125, "formation_energy_eV_per_atom": -0.293, "structure_is_from": "our own calculations"}], "energy_above_that_mixture_meV_per_atom": 32}, "structure": {"cell": {"a": 10.996}, "sites": [["Cu", "24f", 0.2539, 0, 0], ["Zr", "4a", 0, 0, 0], ["W", "4b", 0.5, 0.5, 0.5], ["S", "16e", 0.1258, 0.1258, 0.1258], ["S", "16e", 0.6185, 0.6185, 0.6185]], "relaxed_in": "r²SCAN", "before_relaxation": {"source": "a calculated one, made by putting other elements into a structure from the Materials Project or the Crystallography Open Database and relaxing it with the learned potential PET-OMat", "space_group": "F-43m", "cell": {"a": 11.063}, "sites": [["Cu", "24f", 0.2535, 0, 0], ["Zr", "4a", 0, 0, 0], ["W", "4b", 0.5, 0.5, 0.5], ["S", "16e", 0.1255, 0.1255, 0.1255], ["S", "16e", 0.6181, 0.6181, 0.6181]]}}, "notes_on_the_results": {"notes": ["Through its 4 S, Cu shares edges with 1 Zr and 1 W, and corners with 8 Cu (Cu–S–Cu 110 to 111°). Through its 4 S, Zr shares edges with 6 Cu. Through its 4 S, W shares edges with 6 Cu.", "The formation energy is relative to fcc Cu, ω-Zr (lower in r²SCAN than its usual form), bcc W and orthorhombic S₈.", "The CuS in the mixture lies 8 meV per atom below a measured form, which is in space group P6_3/mmc (COD 9009723).", "No moments survive from a start with parallel spins.", "Whether the band gap is direct is left open, since the calculated cell is nearly 8 copies of a smaller one, whose bands it folds together."]}, "run_times": {"relaxation_and_ground_state": ["r²SCAN single point, 3 runs (16 atoms): from 11 s (16 k-points) to 18 s (5×5×5 k-mesh) on 4 vCPUs (AMD EPYC), summing to 46 s.", "r²SCAN relaxation (16 atoms, 3×3×3 k-mesh, 5 steps): 18 s on 4 vCPUs (AMD EPYC).", "r²SCAN single point with band energies, 2 runs (16 atoms, 3×3×3 k-mesh): 21 s (bands at 11 k-points) and 26 s (bands at 21 k-points) on 4 vCPUs (AMD EPYC).", "r²SCAN+SOC single point with band energies (16 atoms, 16 k-points, bands at 9 k-points): 20 s on 16 vCPUs (AMD EPYC).", "Together these used 13 vCPU-minutes."]}}